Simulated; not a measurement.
{"formula": "EuNpO3", "space_group": "Pnma", "property": "relaxed structure and formation energy", "method": {"name": "r²SCAN+U (U = 1 eV on Np)", "program": "dft", "known_error": "On 18 oxides and halides of Np and Pu in our tests, each left out of the fit of its elements' energies, it missed measured formation enthalpies by 0.04 eV per atom on average, but, partly against estimated enthalpies, it put some halides 0.05 to 0.27 too low."}, "notes": ["A learned potential took the relaxation's first steps, and DFT finished it. No distortion of lower symmetry was looked for, except any that an order of spins or orbitals brings, so the crystal may be unstable against one.", "The values with spin–orbit coupling rest on a further run, with no atom moved and the spins started along c. All the others leave it out.", "The hull is built from a list of measured and predicted phases of these elements, in the same method. Most of those were relaxed by a learned potential and then loosely by DFT, which in a few left the potential's cell as it was.", "The energies of the metals with a U, and of O₂, F₂ and Cl₂, each have a shift that is fitted to measured formation enthalpies.", "A label such as O1 counts that element's sites, in the structure's order.", "The formation energy is relative to distorted bcc Eu (antiferromagnetic in r²SCAN), Np's fitted energy and O₂'s fitted energy.", "The relaxed crystal is itself among the listed phases, one from the Materials Project.", "r²SCAN can make the volume of a compound of divalent Eu 5% too small.", "The moments on neptunium are the spins alone, without the orbital moment, which opposes the spin and is usually as large or larger. The real moments on neptunium, and their order, may be quite different, or they may vanish.", "Neptunium has no stable isotope, so this crystal is radioactive.", "Its two gaps alone don't show whether spin–orbit coupling has inverted the bands.", "The formation energy isn't corrected for spin–orbit coupling.", "With spin–orbit coupling a gap in r²SCAN+U is usually too narrow, unless the bands are inverted, so it needn't be nearer the real one than the gap without.", "r²SCAN+U can choose the wrong magnetic order, or give one to a crystal that really has none."], "caution": "Some of these results are doubtful; see the notes after them.", "structure": {"cell": {"a": 6.144, "b": 8.565, "c": 5.947}, "sites": [["Eu", "4c", 0.0513, 0.25, 0.4826], ["Np", "4a", 0, 0, 0], ["O", "4c", 0.4467, 0.25, 0.6232], ["O", "8d", 0.1994, 0.5668, 0.6975]], "relaxed_in": "r²SCAN+U (U = 1 eV on Np)", "before_relaxation": {"source": "a calculated one from the Materials Project", "space_group": "Pnma", "cell": {"a": 6.134, "b": 8.553, "c": 5.94}, "sites": [["Eu", "4c", 0.0513, 0.25, 0.4832], ["Np", "4a", 0, 0, 0], ["O", "4c", 0.4487, 0.25, 0.6211], ["O", "8d", 0.2004, 0.5656, 0.6984]]}}, "values": {"formation_energy_eV_per_atom": -3.444, "energy_above_hull_meV_per_atom": 22, "band_gap_eV": 0.25, "gap_is_direct": false, "least_direct_gap_eV": 0.27, "density_g_per_cm3": 9.27, "volume_Å3_per_atom": 15.65, "magnetic_order": "ferromagnetic", "kind_of_order_is_decided_in_this_method": true, "net_moment_μB_per_formula_unit": 10.0, "band_gap_with_spin_orbit_eV": 0.08, "dimensions_of_bonding": 3, "is_polar": false, "nearest_neighbours_Å": {"Np–O": 2.25, "Eu–O": 2.43}, "neighbours": {"Eu": "8 O (6 at 2.43 to 2.77 and 2 at 3.13 Å) [1 more O at 3.66 Å]", "Np": "6 O (2 at 2.25, 2 at 2.26 and 2 at 2.29 Å) [NpO₆ octahedron, angles 87 to 93°]", "O1": "2 Np at 2.29 Å and 2 Eu at 2.43 and 2.57 Å", "O2": "2 Np at 2.25 and 2.26 Å and 3 Eu (1 at 2.45, 1 at 2.77 and 1 at 3.13 Å)"}, "shortest_distances_of_other_pairs_Å": {"Eu–Np": 3.49}, "lowest_mixture_of_other_formulas": [{"formula": "Eu2NpO4", "space_group": "Pbam", "share_of_atoms": 0.7, "formation_energy_eV_per_atom": -3.382, "structure_is_by_analogy": true}, {"formula": "NpO2", "space_group": "Fm-3m", "share_of_atoms": 0.3, "formation_energy_eV_per_atom": -3.662, "structure_is_from": "the Materials Project"}], "energy_above_that_mixture_meV_per_atom": 22}, "notes_on_the_results": {"notes": ["Through its 8 O, Eu shares faces with 2 Np, edges with 4 Eu and 4 Np, and corners with 6 Eu and 2 Np. Through its 6 O, Np shares faces with 2 Eu, edges with 4 Eu, and corners with 2 Eu and 6 Np (Np–O–Np 139 to 143°).", "Learned potentials relaxed some other structures of this formula and put them higher, and DFT didn't calculate them. The nearest is in space group Pm-3m, and is estimated to lie about 235 meV per atom higher.", "Occupations of the f shells' natural orbitals, out of 1 for each spin, with U = 1 eV on Np: Np, majority 0.99 × 3, 0.19, 0.15 × 2, 0.02 and minority 0.10, 0.09 × 2, 0.03 × 3, 0.00. These 5f orbitals are found without spin–orbit coupling, which would mix them, so the real states are combinations of them.", "The electrons with a U may settle in several states, and this is the lowest that a search found in this cell.", "The band gap is indirect, from a point near k = (0.24, 0, 0) to Γ. At their nearest, the two edges' k-points lie 0.24 Å⁻¹ apart. Both edges of the gap belong to the majority spin. The least direct gap within one spin lies at Γ. r²SCAN puts europium's filled 4f states too high, so the real gap may be much wider than r²SCAN's. Here k is in the reciprocal axes of the conventional cell."]}, "run_times": {"relaxation_and_ground_state": ["r²SCAN+U single point, 15 runs (20 atoms, spin-polarised): from 68 s (24 k-points, light settings) to 5.9 min (36 k-points, light settings) on 4 vCPUs (Intel Xeon), summing to 48 min.", "r²SCAN+U single point, 8 runs (spin-polarised): from 38 s (40 atoms, 3×3×3 k-mesh, light settings) to 13 min (40 atoms, 72 k-points) on 16 vCPUs, summing to 29 min.", "r²SCAN+U search for the lowest filling of the orbitals, 2 runs (20 atoms, 8 k-points, spin-polarised, light settings): 56 s to 2.6 min each on 4 vCPUs (Intel Xeon).", "r²SCAN+U relaxation, 2 runs (spin-polarised, 7 steps): 4.1 min (20 atoms, 72 k-points) and 13 min (40 atoms, 32 k-points) on 16 vCPUs.", "r²SCAN+U single point with band energies, 3 runs (20 atoms, spin-polarised): from 50 s (36 k-points, bands at 21 k-points) to 4.0 min (144 k-points, bands at 104 k-points) on 16 vCPUs, summing to 5.8 min.", "r²SCAN+U+SOC single point with band energies, 2 runs (20 atoms, 36 k-points): 4.0 min (bands at 21 k-points) and 20 min (with a search for the band edges over many further k-points) on 16 vCPUs.", "Together these used 24 vCPU-hours."]}}